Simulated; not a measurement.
{"formula": "MoTe2", "space_group": "P-6m2", "property": "Seebeck coefficient against doping and temperature", "of": {"carriers": "holes"}, "method": {"name": "Boltzmann equation at a constant relaxation time, on r²SCAN's bands with spin–orbit coupling and without rVV10", "program": "The DFT code and BoltzTraP2 26.3.1", "known_error": "In our tests on 18 doped crystals with gaps under 1 eV in r²SCAN, it missed 76 measured coefficients by 24 μV/K in the median, and nine in ten by under 100. Our checks add no k-points between the lines that a note describes, so a value can occasionally be off by several times what they show, above all where many bands cross near an edge, as in a supercell."}, "notes": ["Each mass is that of one parabolic band with as many holes and the same conductivity or Seebeck coefficient. Those are of the holes alone, and count the undoped crystal's own among them.", "While one sign of carrier conducts, the coefficient depends on how the relaxation time changes with energy, and not on its length. The second set of values has scattering in proportion to the density of states, which in doped crystals missed measurements by more, nearly always falling short, and sometimes had the wrong sign.", "Doping only moves the Fermi level in the static crystal's bands, which is crude at 10²¹ per cm³. Phonon drag and polarons are left out, and whether the crystal can be so doped or so heated isn't calculated.", "The remaining notes are on the crystal's structure and ground state.", "Without spin–orbit coupling, a narrow gap in r²SCAN+rVV10 of a compound of Sb, Te, Hg or Tl can be too wide as well as too narrow."], "caution": "Some of these results are doubtful; see the notes after them.", "values": {"net_doping_per_cm3": [1e+18, 1e+19, 1e+20, 1e+21], "seebeck_coefficient_microvolt_per_K": {"300 K": [595, 398, 208, 60], "600 K": [679, 485, 289, 121], "900 K": [42, 500, 346, 168]}, "seebeck_coefficient_with_scattering_by_density_of_states_microvolt_per_K": {"300 K": [516, 322, 160, 10], "600 K": [620, 424, 232, 60], "900 K": [129, 447, 280, 99]}, "seebeck_coefficient_by_axis_microvolt_per_K": {"a": {"300 K": [598, 401, 210, 60], "600 K": [681, 486, 290, 121], "900 K": [110, 508, 348, 168]}, "c": {"300 K": [518, 321, 140, 64], "600 K": [602, 431, 241, 77], "900 K": [-599, 185, 296, 127]}}, "conductivity_over_relaxation_time_1e18_per_ohm_m_s": {"300 K": [0.022, 0.22, 2.1, 17], "600 K": [0.019, 0.19, 1.8, 16], "900 K": [0.057, 0.17, 1.6, 14]}, "conductivity_over_relaxation_time_by_axis_1e18_per_ohm_m_s": {"a": {"300 K": [0.031, 0.31, 3.0, 25], "600 K": [0.027, 0.27, 2.7, 23], "900 K": [0.077, 0.25, 2.3, 21]}, "c": {"300 K": [0.0028, 0.027, 0.2, 1.2], "600 K": [0.0014, 0.014, 0.13, 0.82], "900 K": [0.016, 0.013, 0.092, 0.66]}}, "undoped_seebeck_coefficient_microvolt_per_K": {"600 K": -284, "900 K": -182}, "undoped_seebeck_coefficient_with_scattering_by_density_of_states_microvolt_per_K": {"600 K": -151, "900 K": -70}, "undoped_seebeck_coefficient_by_axis_microvolt_per_K": {"a": {"600 K": -193, "900 K": -115}, "c": {"600 K": -849, "900 K": -645}}, "undoped_conductivity_over_relaxation_time_1e18_per_ohm_m_s": {"600 K": 0.0016, "900 K": 0.058}, "undoped_conductivity_over_relaxation_time_by_axis_1e18_per_ohm_m_s": {"a": {"600 K": 0.0021, "900 K": 0.076}, "c": {"600 K": 0.00069, "900 K": 0.022}}, "undoped_carriers_of_each_sign_per_cm3": {"600 K": 3.2e+16, "900 K": 1.4e+18}, "fermi_level_below_the_valence_band_top_eV": {"300 K": [-0.11, -0.05, 0.02, 0.16], "600 K": [-0.28, -0.16, -0.04, 0.13], "900 K": [-0.43, -0.3, -0.12, 0.1]}, "conductivity_mass_in_electron_masses": {"300 K": [1.3, 1.3, 1.4, 1.7], "600 K": [1.5, 1.5, 1.5, 1.8], "900 K": [1.7, 1.7, 1.8, 2.0]}, "seebeck_mass_in_electron_masses": {"300 K": [2.2, 2.2, 2.2, 2.0], "600 K": [2.2, 2.2, 2.2, 2.3], "900 K": [2.3, 2.3, 2.3, 2.4]}, "highest_power_factor_over_relaxation_time_1e10_W_per_m_K2_s": {"300 K": 9.7, "600 K": 23, "900 K": 40}, "doping_at_that_power_factor_per_cm3": {"300 K": 2e+20, "600 K": 7e+20, "900 K": 1e+21}, "seebeck_coefficient_at_that_power_factor_microvolt_per_K": {"300 K": 158, "600 K": 145, "900 K": 168}, "gap_of_these_bands_eV": 0.93}, "structure": {"cell": {"a": 3.54, "c": 22.015}, "sites": [["Mo", "1a", 0, 0, 0], ["Mo", "2h", "1/3", "2/3", 0.3222], ["Te", "2g", 0, 0, 0.2406], ["Te", "2g", 0, 0, 0.4037], ["Te", "2h", "1/3", "2/3", 0.0815]], "relaxed_in": "r²SCAN+rVV10", "starting_structure": "a calculated one from the Alexandria database"}, "ground_state": {"method": "r²SCAN+rVV10", "program": "dft", "energy_above_hull_meV_per_atom": 11, "magnetic_order": "none"}, "notes_on_the_results": {"notes": ["The undoped crystal's own electrons and holes change the coefficient by 10 μV/K or more up to 10¹⁹ per cm³ at 900 K, and the second set's often at heavier doping and lower temperature too. Those values hang on the gap, and on giving electrons and holes the same relaxation time. r²SCAN usually makes a gap too narrow. HSE06 gives these bands a gap of 1.17 eV.", "The bands have a gap of 0.93 eV, against a gap of 0.96 eV without spin–orbit coupling.", "The sums count the calculated bands' states within 1.2 eV of the band edges, with BoltzTraP2's limit on the Fermi function's argument (fd._FD_XMAX) set to 60. For the second set, our script finds the mean squared velocity at each energy in bins of 0.005 meV, on up to eight randomly shifted k-meshes.", "BoltzTraP2 interpolated the bands from 369 k-points that symmetry leaves distinct, and misses further points near the edges by about 1 meV. The crystal's lattice planes lie up to 22.0 Å apart, so each k-point near a band edge was put on a line of 16 across the zone, at right angles to those planes. As a check, the sums were repeated with lines of half as many, and with a Fourier series that is smoother from one line to the next, each time with other random shifts. That changes the given tables of Seebeck coefficients and conductivities by 4% or less, with a coefficient's size taken as at least 86 μV/K and at most 500.", "The undoped values hang on the gap, and the coefficient above all on the assumption that electrons and holes have the same relaxation time. At 600 K they hold only for a perfect crystal, since a real one's defects can outnumber so few carriers. At 300 K so few carriers cross the gap that they aren't given.", "The values without an axis are for grains of all orientations side by side. It can conduct under 5% as well along c as it does at best, so the coefficient there is of little use, and a few carriers of the other sign can set it.", "The highest power factor is sought among the dopings of 10¹⁷ to 10²¹ per cm³ that give the coefficient the carriers' own sign, and leave the Fermi level within 0.5 eV of the gap. At 900 K it is still rising at one of those limits.", "The remaining notes are on the crystal's structure and ground state.", "The crystal lies 11 meV per atom above another structure of this formula, a measured one (COD 9009147) in space group P6_3/mmc."]}, "run_times": {"this_property": ["r²SCAN single point, 2 runs (9 atoms): 6 s (49 k-points) and 12 s (242 k-points) on 4 vCPUs (AMD EPYC).", "r²SCAN single point with band energies, 2 runs (9 atoms, 162 k-points): 14 s (bands at 26 k-points) and 22 s (bands at 75 k-points) on 4 vCPUs (AMD EPYC).", "r²SCAN+SOC single point with band energies, 3 runs (9 atoms, 128 k-points): from 31 s (bands at 32 k-points) to 35 s (bands at 95 k-points) on 16 vCPUs, summing to 97 s.", "r²SCAN+SOC single point with band energies, 2 runs (9 atoms, 128 k-points): 4.0 min (bands at 133 k-points) and 5.5 min (bands at 134 k-points) on 4 vCPUs (Intel Xeon).", "BoltzTraP2, band interpolation and Boltzmann transport, 3 runs (9 atoms, 30 bands): from 33 s (205 irreducible k-points) to 84 s (369 irreducible k-points) on 4 vCPUs (AMD EPYC), summing to 3.1 min.", "Together these used 80 vCPU-minutes."]}}